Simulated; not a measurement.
{"formula": "Ti3GeC2", "space_group": "P6_3/mmc", "property": "relaxed structure and ground state", "method": {"name": "BEEF-vdW", "program": "VASP 6.6.1", "in_general": "The crystal is relaxed with density functional theory in VASP, a plane-wave PAW code, using BEEF-vdW, a nonlocal van der Waals functional that was trained on molecules, solids and surfaces, with spin. DFT starts from a learned potential's guess (PET-MAD or PET-OMat) where that lies near the starting structure, and from the starting structure too where the guess goes far. A few collinear magnetic orders are tried wherever a moment survives, and the relaxation keeps the starting symmetry unless such an order lowers it. All this is at 0 K, for perfectly ordered crystals, without zero-point energy, spin–orbit coupling or a Hubbard U. VASP gives the energies, forces and stresses, and our own optimiser moves the atoms and the cell, with the stress corrected for the finite cutoff."}, "structure": {"cell": {"a": 3.098, "c": 17.887}, "sites": [["Ti", "2a", 0, 0, 0], ["Ti", "4f", "1/3", "2/3", 0.1323], ["Ge", "2b", 0, 0, 0.25], ["C", "4f", "1/3", "2/3", 0.5716]], "relaxed_in": "BEEF-vdW", "starting_structure": "a calculated one from the Materials Project", "before_relaxation": {"space_group": "P6_3/mmc", "cell": {"a": 3.092, "c": 17.814}, "sites": [["Ti", "2a", 0, 0, 0], ["Ti", "4f", "1/3", "2/3", 0.133], ["Ge", "2b", 0, 0, 0.25], ["C", "4f", "1/3", "2/3", 0.572]]}}, "values": {"volume_Å3_per_atom": 12.39, "density_g_per_cm3": 5.37, "formation_energy_eV_per_atom": -0.823, "band_gap_eV": 0.0, "magnetic_order": "none"}, "notes_on_the_results": {"notes": ["Relaxed Ti₃GeC₂: space group P6_3/mmc, 12 atoms in the primitive cell, 12.39 Å³ per atom, 5.37 g/cm³", "Neighbours: Ti1 has 6 C at 2.20 Å and 12 Ti (6 at 2.97 and 6 at 3.10 Å) [TiC₆ octahedron]. Ti2 has 3 C at 2.09 Å, 3 Ge at 2.76 Å and 9 Ti (3 at 2.97 and 6 at 3.10 Å). Ge has 6 Ti at 2.76 Å and 6 Ge at 3.10 Å [anticuboctahedron]. C has 6 Ti (3 at 2.09 and 3 at 2.20 Å) [CTi₆ octahedron, angles 87 to 95°].", "Formation energy: −0.823 eV per atom, from hcp Ti (space group P6_3/mmc), Ge (space group Fd-3m) and graphite (space group P6_3/mmc).", "Magnetism: no moments. No lower state came from starting with parallel spins.", "Band gap (BEEF-vdW): none, so it is a metal. The density of states at the Fermi level, averaged over about 0.1 eV, is 0.32 per eV per atom."]}, "run_times": {"this_calculation": ["VASP, BEEF-vdW single point, 4 runs (12 atoms): from 48 s (36 k-points, spin-polarised, light settings) to 2.4 min (200 k-points, spin-polarised, light settings) on 16 vCPUs, summing to 6.2 min.", "The learned potential PET-OMat, finite-difference Hessian to precondition DFT's relaxation, 2 runs (12 atoms): 8 s each on 4 vCPUs (Intel Xeon).", "VASP, BEEF-vdW relaxation, 2 runs (12 atoms): 6.4 min (507 k-points, 3 steps) and 6.9 min (200 k-points, 4 steps) on 16 vCPUs (AMD EPYC).", "VASP, BEEF-vdW single point with band energies (12 atoms, 507 k-points, bands at 90 k-points): 6.6 min on 16 vCPUs (AMD EPYC).", "Together these used 7.0 vCPU-hours."]}}